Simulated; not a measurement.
{"series": "on α-cristobalite SiO₂(101) with 4.9 single silanols per nm²: M(iPr-amd)₂ binds at O–H and loses iPr-amd as HiPr-amd", "what_changes": "the central atom M", "about": "These values are gathered from the members' own records, and the series may have further members that aren't given here. A pair of members is compared in the methods that have both. The methods disagree on it if two put it in opposite orders, each by more than any stated margin, and it's otherwise too close to tell if one is within that margin. Signs are counted likewise. A percentage is null where the mean size is within the margin. Agreement between methods doesn't show that they're right.", "quantities": [{"quantity": "the barrier from the lowest earlier minimum on the surface to the saddle, in eV"}, {"quantity": "the largest rise on the whole way from the reactants to the products, any desorption included, in eV", "methods_and_checks": ["Plane-wave PAW DFT on slabs in the DFT code, with no zero-point terms. A learned potential proposed the structures, r²SCAN+rVV10 converged them, and any other method is a single point on those. This sort of step missed our check against measurements. Against 4 measured apparent activation energies, of silanes with silica's OH and of water with Al–CH₃, with zero-point terms added, r²SCAN+rVV10 was off by 0.27 eV on average (31% of their mean size), and too low in 2. On the same structures the error was 0.26 eV (30%) in HSE06-D3(BJ), 0.28 eV (33%) in rev-vdW-DF2, 0.48 eV (56%) in RPBE. Of 5 differences over 0.3 eV between those cases, r²SCAN+rVV10 had the right sign in 3, and was off by 0.45 eV (55%) on average. One reference was measured in supercritical CO₂, and one is our slope through two measured rates. No barrier of a metal precursor, or on a nitride, was checked. As a rough test of energies, one molecule's ligand exchanges in r²SCAN+rVV10 released this share of a whole cycle's measured heat, which includes the film's condensation: 72% for Al₂O₃. RPBE has no dispersion term, so can put a state that dispersion binds, as it does a large adsorbed molecule, far too high. The methods' agreement is therefore also counted without it."], "members": [{"member": "Co", "note": "Its own record lists a doubt.", "r²SCAN+rVV10": 1.44, "HSE06-D3(BJ)": 1.39, "rev-vdW-DF2": 1.31, "RPBE": 1.1, "ωB97M-V": 1.45}, {"member": "Fe", "r²SCAN+rVV10": 1.52, "HSE06-D3(BJ)": 1.47, "rev-vdW-DF2": 1.45, "RPBE": 1.08, "ωB97M-V": 1.53}, {"member": "Mn", "note": "Its own record lists a doubt.", "r²SCAN+rVV10": 0.87, "HSE06-D3(BJ)": 0.9, "rev-vdW-DF2": 0.76, "RPBE": 1.28, "ωB97M-V": 0.94}, {"member": "Ni", "note": "Its own record lists a doubt.", "r²SCAN+rVV10": 1.28, "HSE06-D3(BJ)": 1.25, "rev-vdW-DF2": 1.43, "RPBE": 0.92, "ωB97M-V": 1.5}], "agreement": {"margin": 0.03, "all methods but RPBE": {"on_each_member's_sign": {"agree": 4, "disagree": 0}, "on_each_pair's_order": {"agree": 4, "disagree": 1, "too_close_to_tell": 1}}, "all methods": {"on_each_member's_sign": {"agree": 4, "disagree": 0}, "on_each_pair's_order": {"agree": 0, "disagree": 4, "too_close_to_tell": 2}}, "HSE06-D3(BJ) against r²SCAN+rVV10": {"on_each_member's_sign": {"agree": 4, "disagree": 0}, "on_each_pair's_order": {"agree": 6, "disagree": 0}, "mean_difference": -0.025, "mean_absolute_difference_as_percent_of_the_mean_size": 3.1, "mean_absolute_difference_in_changes_between_members_as_percent_of_their_mean_size": 12.3}, "rev-vdW-DF2 against r²SCAN+rVV10": {"on_each_member's_sign": {"agree": 4, "disagree": 0}, "on_each_pair's_order": {"agree": 4, "disagree": 1, "too_close_to_tell": 1}, "mean_difference": -0.04, "mean_absolute_difference_as_percent_of_the_mean_size": 9.0, "mean_absolute_difference_in_changes_between_members_as_percent_of_their_mean_size": 41.7}, "ωB97M-V against r²SCAN+rVV10": {"on_each_member's_sign": {"agree": 4, "disagree": 0}, "on_each_pair's_order": {"agree": 4, "disagree": 1, "too_close_to_tell": 1}, "mean_difference": 0.0775, "mean_absolute_difference_as_percent_of_the_mean_size": 6.1, "mean_absolute_difference_in_changes_between_members_as_percent_of_their_mean_size": 32.7}, "RPBE against r²SCAN+rVV10": {"on_each_member's_sign": {"agree": 4, "disagree": 0}, "on_each_pair's_order": {"agree": 2, "disagree": 3, "too_close_to_tell": 1}, "mean_difference": -0.182, "mean_absolute_difference_as_percent_of_the_mean_size": 30.3, "mean_absolute_difference_in_changes_between_members_as_percent_of_their_mean_size": 121.8}}}, {"quantity": "the saddle's energy from the gas, in eV", "methods_and_checks": ["Plane-wave PAW DFT on slabs in the DFT code, with no zero-point terms. A learned potential proposed the structures, r²SCAN+rVV10 converged them, and any other method is a single point on those. This sort of step missed our check against measurements. Against 4 measured apparent activation energies, of silanes with silica's OH and of water with Al–CH₃, with zero-point terms added, r²SCAN+rVV10 was off by 0.27 eV on average (31% of their mean size), and too low in 2. On the same structures the error was 0.26 eV (30%) in HSE06-D3(BJ), 0.28 eV (33%) in rev-vdW-DF2, 0.48 eV (56%) in RPBE. Of 5 differences over 0.3 eV between those cases, r²SCAN+rVV10 had the right sign in 3, and was off by 0.45 eV (55%) on average. One reference was measured in supercritical CO₂, and one is our slope through two measured rates. No barrier of a metal precursor, or on a nitride, was checked. As a rough test of energies, one molecule's ligand exchanges in r²SCAN+rVV10 released this share of a whole cycle's measured heat, which includes the film's condensation: 72% for Al₂O₃. RPBE has no dispersion term, so can put a state that dispersion binds, as it does a large adsorbed molecule, far too high. The methods' agreement is therefore also counted without it."], "members": [{"member": "Co", "note": "Its own record lists a doubt.", "r²SCAN+rVV10": -1.04, "HSE06-D3(BJ)": -1.1, "rev-vdW-DF2": -0.78, "RPBE": 1.1, "ωB97M-V": -1.12}, {"member": "Fe", "r²SCAN+rVV10": -1.1, "HSE06-D3(BJ)": -1.21, "rev-vdW-DF2": -0.85, "RPBE": 1.08, "ωB97M-V": -1.21}, {"member": "Mn", "note": "Its own record lists a doubt.", "r²SCAN+rVV10": -1.11, "HSE06-D3(BJ)": -1.21, "rev-vdW-DF2": -0.87, "RPBE": 1.28, "ωB97M-V": -1.15}, {"member": "Ni", "note": "Only a part of the step has a saddle."}], "agreement": {"margin": 0.03, "all methods but RPBE": {"on_each_member's_sign": {"agree": 3, "disagree": 0}, "on_each_pair's_order": {"agree": 1, "disagree": 0, "too_close_to_tell": 2}}, "all methods": {"on_each_member's_sign": {"agree": 0, "disagree": 3}, "on_each_pair's_order": {"agree": 0, "disagree": 1, "too_close_to_tell": 2}}, "HSE06-D3(BJ) against r²SCAN+rVV10": {"on_each_member's_sign": {"agree": 3, "disagree": 0}, "on_each_pair's_order": {"agree": 2, "disagree": 0, "too_close_to_tell": 1}, "mean_difference": -0.09, "mean_absolute_difference_as_percent_of_the_mean_size": 8.3, "mean_absolute_difference_in_changes_between_members_as_percent_of_their_mean_size": 71.4}, "rev-vdW-DF2 against r²SCAN+rVV10": {"on_each_member's_sign": {"agree": 3, "disagree": 0}, "on_each_pair's_order": {"agree": 2, "disagree": 0, "too_close_to_tell": 1}, "mean_difference": 0.25, "mean_absolute_difference_as_percent_of_the_mean_size": 23.1, "mean_absolute_difference_in_changes_between_members_as_percent_of_their_mean_size": 28.6}, "ωB97M-V against r²SCAN+rVV10": {"on_each_member's_sign": {"agree": 3, "disagree": 0}, "on_each_pair's_order": {"agree": 1, "disagree": 0, "too_close_to_tell": 2}, "mean_difference": -0.0767, "mean_absolute_difference_as_percent_of_the_mean_size": 7.1, "mean_absolute_difference_in_changes_between_members_as_percent_of_their_mean_size": 100.0}, "RPBE against r²SCAN+rVV10": {"on_each_member's_sign": {"agree": 0, "disagree": 3}, "on_each_pair's_order": {"agree": 0, "disagree": 1, "too_close_to_tell": 2}, "mean_difference": 2.24, "mean_absolute_difference_as_percent_of_the_mean_size": 206.5, "mean_absolute_difference_in_changes_between_members_as_percent_of_their_mean_size": 357.1}}}, {"quantity": "the adsorption energy, in eV", "methods_and_checks": ["Plane-wave PAW DFT on slabs in the DFT code, with no zero-point terms. A learned potential proposed the structures, r²SCAN+rVV10 converged them, and any other method is a single point on those. This sort of step missed our check against measurements. Against 4 measured apparent activation energies, of silanes with silica's OH and of water with Al–CH₃, with zero-point terms added, r²SCAN+rVV10 was off by 0.27 eV on average (31% of their mean size), and too low in 2. On the same structures the error was 0.26 eV (30%) in HSE06-D3(BJ), 0.28 eV (33%) in rev-vdW-DF2, 0.48 eV (56%) in RPBE. Of 5 differences over 0.3 eV between those cases, r²SCAN+rVV10 had the right sign in 3, and was off by 0.45 eV (55%) on average. One reference was measured in supercritical CO₂, and one is our slope through two measured rates. No barrier of a metal precursor, or on a nitride, was checked. As a rough test of energies, one molecule's ligand exchanges in r²SCAN+rVV10 released this share of a whole cycle's measured heat, which includes the film's condensation: 72% for Al₂O₃. RPBE has no dispersion term, so can put a state that dispersion binds, as it does a large adsorbed molecule, far too high. The methods' agreement is therefore also counted without it."], "members": [{"member": "Co", "note": "Its own record lists a doubt.", "r²SCAN+rVV10": -1.28, "rev-vdW-DF2": -1.58, "RPBE": 0.61}, {"member": "Fe", "r²SCAN+rVV10": -1.3, "HSE06-D3(BJ)": -1.37, "rev-vdW-DF2": -1.04, "RPBE": 0.7, "ωB97M-V": -1.4}, {"member": "Mn", "note": "Its own record lists a doubt.", "r²SCAN+rVV10": -1.26, "HSE06-D3(BJ)": -1.35, "rev-vdW-DF2": -1.08, "RPBE": 0.63, "ωB97M-V": -1.33}, {"member": "Ni", "note": "Its own record lists a doubt.", "r²SCAN+rVV10": -1.48, "HSE06-D3(BJ)": -1.37, "rev-vdW-DF2": -1.91, "RPBE": 0.22, "ωB97M-V": -1.42}]}, {"quantity": "the reaction energy, in eV", "methods_and_checks": ["Plane-wave PAW DFT on slabs in the DFT code, with no zero-point terms. A learned potential proposed the structures, r²SCAN+rVV10 converged them, and any other method is a single point on those. This sort of step missed our check against measurements. Against 4 measured apparent activation energies, of silanes with silica's OH and of water with Al–CH₃, with zero-point terms added, r²SCAN+rVV10 was off by 0.27 eV on average (31% of their mean size), and too low in 2. On the same structures the error was 0.26 eV (30%) in HSE06-D3(BJ), 0.28 eV (33%) in rev-vdW-DF2, 0.48 eV (56%) in RPBE. Of 5 differences over 0.3 eV between those cases, r²SCAN+rVV10 had the right sign in 3, and was off by 0.45 eV (55%) on average. One reference was measured in supercritical CO₂, and one is our slope through two measured rates. No barrier of a metal precursor, or on a nitride, was checked. As a rough test of energies, one molecule's ligand exchanges in r²SCAN+rVV10 released this share of a whole cycle's measured heat, which includes the film's condensation: 72% for Al₂O₃. RPBE has no dispersion term, so can put a state that dispersion binds, as it does a large adsorbed molecule, far too high. The methods' agreement is therefore also counted without it."], "members": [{"member": "Co", "note": "Its own record lists a doubt.", "r²SCAN+rVV10": -0.52, "HSE06-D3(BJ)": -0.58, "rev-vdW-DF2": -0.3, "RPBE": 0.38, "ωB97M-V": -0.62}, {"member": "Fe", "r²SCAN+rVV10": -0.72, "HSE06-D3(BJ)": -0.82, "rev-vdW-DF2": -0.49, "RPBE": 0.16, "ωB97M-V": -0.84}, {"member": "Mn", "note": "Its own record lists a doubt.", "r²SCAN+rVV10": -0.81, "HSE06-D3(BJ)": -0.87, "rev-vdW-DF2": -0.66, "RPBE": 0.07, "ωB97M-V": -0.88}, {"member": "Ni", "note": "Its own record lists a doubt. In RPBE another of its products lies lower.", "r²SCAN+rVV10": -0.64, "HSE06-D3(BJ)": -0.71, "rev-vdW-DF2": -0.47, "RPBE": 0.11, "ωB97M-V": -0.7}], "agreement": {"margin": 0.03, "all methods but RPBE": {"on_each_member's_sign": {"agree": 4, "disagree": 0}, "on_each_pair's_order": {"agree": 5, "disagree": 0, "too_close_to_tell": 1}}, "all methods": {"on_each_member's_sign": {"agree": 0, "disagree": 4}, "on_each_pair's_order": {"agree": 5, "disagree": 1}}, "HSE06-D3(BJ) against r²SCAN+rVV10": {"on_each_member's_sign": {"agree": 4, "disagree": 0}, "on_each_pair's_order": {"agree": 6, "disagree": 0}, "mean_difference": -0.0725, "mean_absolute_difference_as_percent_of_the_mean_size": 10.8, "mean_absolute_difference_in_changes_between_members_as_percent_of_their_mean_size": 13.7}, "rev-vdW-DF2 against r²SCAN+rVV10": {"on_each_member's_sign": {"agree": 4, "disagree": 0}, "on_each_pair's_order": {"agree": 5, "disagree": 0, "too_close_to_tell": 1}, "mean_difference": 0.193, "mean_absolute_difference_as_percent_of_the_mean_size": 28.6, "mean_absolute_difference_in_changes_between_members_as_percent_of_their_mean_size": 30.5}, "ωB97M-V against r²SCAN+rVV10": {"on_each_member's_sign": {"agree": 4, "disagree": 0}, "on_each_pair's_order": {"agree": 6, "disagree": 0}, "mean_difference": -0.0875, "mean_absolute_difference_as_percent_of_the_mean_size": 13.0, "mean_absolute_difference_in_changes_between_members_as_percent_of_their_mean_size": 22.1}, "RPBE against r²SCAN+rVV10": {"on_each_member's_sign": {"agree": 0, "disagree": 4}, "on_each_pair's_order": {"agree": 5, "disagree": 1}, "mean_difference": 0.853, "mean_absolute_difference_as_percent_of_the_mean_size": 126.8, "mean_absolute_difference_in_changes_between_members_as_percent_of_their_mean_size": 47.4}}}]}